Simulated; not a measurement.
{"formula": "La2Au4InSi3", "space_group": "P-4m2", "property": "orbital make-up of the electronic states", "method": {"name": "r²SCAN, with Löwdin's projections of the states", "program": "our DFT code", "known_error": "In our tests on 61 crystals, our DFT code and VASP agreed within 0.05 eV on a centre and 1 point on a share nine times in ten, but another choice of orbitals often changes a share by 10 to 60% of itself, and typically moves a centre by 0.1 eV, or by 0.3 for an early metal's d and 0.7 for a metal's p."}, "notes": ["Our DFT code projects the states on free atoms' orbitals, made orthogonal by Löwdin's method, and our own script averages over energy, so counts and shares are approximate.", "A shell's centre is the mean energy of the middle 80% of its filled states, over all its element's atoms, and its marks are the means around their 10% and 90% points. Its count includes its share of the bonds, so a formally empty shell has one too.", "Energies are from the Fermi level, and states are counted down to −12 eV, or −17 for La 5d, In 5s, In 5p and Si 3p. A shell may have gaps between its marks, so its centre is a mean and needn't be a level. Weight in a distant band can pull a mark far out, and the centre too.", "Densities of states are of both spins, and are converged to about 5%, except beside narrow peaks and in dips. Those at the Fermi level are averaged over about 0.1 eV, so beside a steep edge they take in its tail.", "The rest of the states lies in shells that aren't named, such as most elements' outer s, or in no orbital, as between the atoms. Most metals' empty p shells aren't projected on, so their neighbours' counts and shares take in part of that weight.", "The d shell of La is wide enough to take in part of the neighbours' states, so its weight in the filled states and at the Fermi level can be too high.", "The f shell of La is empty in the free atom, so its count is mixed in from other states, and its weight in the filled states and at the Fermi level depends much on the projection.", "These states are calculated without spin–orbit coupling, which would split Au 5d and In 5p."], "structure": {"cell": {"a": 4.364, "c": 10.883}, "sites": [["La", "2g", 0, 0.5, 0.235], ["Au", "1a", 0, 0, 0], ["Au", "1b", 0.5, 0.5, 0], ["Au", "2g", 0, 0.5, 0.6491], ["In", "1c", 0.5, 0.5, 0.5], ["Si", "1d", 0, 0, 0.5], ["Si", "2g", 0, 0.5, 0.8731]], "relaxed_in": "r²SCAN", "starting_structure": "a calculated one from the Alexandria database"}, "values": {"filled_shells": {"La 5d": {"electrons_per_atom": 2.2, "centre_eV": -2.75, "lower_mark_eV": -7.7, "upper_mark_eV": -0.4}, "La 4f": {"electrons_per_atom": 0.2, "centre_eV": -2.08, "lower_mark_eV": -6.0, "upper_mark_eV": -0.2}, "Au 5d": {"electrons_per_atom": 9.5, "centre_eV": -5.51, "lower_mark_eV": -6.8, "upper_mark_eV": -3.8}, "In 5s": {"electrons_per_atom": 1.2, "centre_eV": -6.05, "lower_mark_eV": -9.6, "upper_mark_eV": -1.7}, "In 5p": {"electrons_per_atom": 2.2, "centre_eV": -3.68, "lower_mark_eV": -8.7, "upper_mark_eV": -0.7}, "Si 3p": {"electrons_per_atom": 3.0, "centre_eV": -3.52, "lower_mark_eV": -6.9, "upper_mark_eV": -0.7}}, "states_at_the_fermi_level_per_eV_per_atom": 0.33, "mean_states_per_eV_per_atom_in_ranges_from_the_fermi_level": {"−1.5 to 0 eV": 0.46, "−0.3 to 0 eV": 0.33, "0 to 0.3 eV": 0.36, "0 to 1.5 eV": 0.32}, "shares_at_the_fermi_level_percent": {"La 5d": 31, "Si 3p": 28, "Au 5d": 11, "In 5p": 8, "La 4f": 6, "In 5s": 2, "the rest": 14}, "states_at_the_fermi_level_per_eV_per_atom_of_its_element": {"La 5d": 0.52, "La 4f": 0.096, "Au 5d": 0.095, "In 5s": 0.063, "In 5p": 0.27, "Si 3p": 0.31}}, "ground_state": {"method": "r²SCAN", "program": "our DFT code", "energy_above_hull_meV_per_atom": 24, "magnetic_order": "none"}, "notes_on_the_results": {"notes": ["Within 1.5 eV of the Fermi level the density of states, per eV and atom and averaged over about 0.1 eV, is highest (0.70) at the upper end of that range. Within 1.5 eV of the Fermi level it is lowest (0.19) at +1.15 eV."]}, "run_times": {"this_property": ["Our DFT code, r²SCAN single point with density of states (10 atoms, 256 k-points, 1,350-point k-mesh for the density of states): 28 s on 16 vCPUs (AMD EPYC)."]}}